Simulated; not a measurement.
{"formula": "CaTe", "space_group": "P6_3/mmc", "property": "Bader charges", "method": {"name": "r²SCAN+rVV10, with Bader's analysis of the density", "program": "our DFT code", "known_error": "In our tests on over 100 crystals, our DFT code's and VASP's mean charges of an element differed by 0.01 e in the median, and by about 0.3 e at most, in perchlorates, where our DFT code's match a calculation with all the electrons."}, "notes": ["A Bader charge is not an oxidation state: in a salt it's usually smaller, and in an alloy it also counts how the atoms share the space.", "Our own script averages the atoms' charges, and gives any maximum of the density on a bond between two like atoms of a non-metal or metalloid to those atoms.", "The values leave out spin–orbit coupling.", "The remaining notes are on the crystal's structure and ground state.", "The gap in r²SCAN+rVV10 is typically 20 to 30% too narrow, by our tests.", "With spin–orbit coupling a gap in r²SCAN+rVV10 is usually too narrow, so it needn't be nearer the real one than the gap without."], "structure": {"cell": {"a": 4.43, "c": 7.601}, "sites": [["Ca", "2a", 0, 0, 0], ["Te", "2c", "1/3", "2/3", 0.25]], "relaxed_in": "r²SCAN+rVV10", "starting_structure": "a calculated one from the Alexandria database"}, "values": {"mean_charges_e": {"Ca": 1.47, "Te": -1.47}, "mean_basin_volumes_Å3": {"Ca": 14.8, "Te": 49.8}}, "ground_state": {"method": "r²SCAN+rVV10", "program": "our DFT code", "energy_above_hull_meV_per_atom": 42, "magnetic_order": "none"}, "notes_on_the_results": {"notes": ["The remaining notes are on the crystal's structure and ground state.", "The crystal lies 42 meV per atom above another structure of this formula, a measured one (COD 9008608) in space group Fm-3m."]}, "run_times": {"this_property": ["Our DFT code, r²SCAN+rVV10 single point with Bader charges (4 atoms, 405 k-points): 7 s on 4 vCPUs (AMD EPYC)."]}}